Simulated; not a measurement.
{"formula": "La2Ni2Al", "space_group": "Cmmm", "property": "relaxed structure and formation energy", "method": {"name": "r²SCAN", "program": "dft", "known_error": "On alloys and other crystals with few anions or none in our tests, it missed measured formation enthalpies by 0.05 eV per atom and volumes by 1.5% on average. Its competing phases and elements may have used any of our builds. Put on one zero, their energies agreed within 0.13 meV per atom in nine of ten, but about one magnetic run in fifty ended in another state."}, "notes": ["A learned potential took the relaxation's first steps, and DFT finished it. No distortion of lower symmetry was looked for, except any that an order of spins or orbitals brings, so the crystal may be unstable against one.", "The hull is built from a list of measured and predicted phases of these elements, in the same method. Most of those were relaxed by a learned potential and then loosely by DFT, which in a few left the potential's cell as it was.", "In our tests the cohesive energies of 22 transition metals missed by 0.4 eV per atom on average, and a compound carries its elements' errors in proportion.", "The states at the Fermi level are averaged over about 0.1 eV.", "The formation energy is relative to double hcp La, ferromagnetic fcc Ni and fcc Al."], "structure": {"cell": {"a": 3.972, "b": 13.972, "c": 3.925}, "sites": [["La", "4i", 0, 0.1317, 0], ["Ni", "4j", 0, 0.3056, 0.5], ["Al", "2c", 0.5, 0, 0.5]], "relaxed_in": "r²SCAN", "before_relaxation": {"source": "a calculated one from the Alexandria database", "space_group": "Cmmm", "cell": {"a": 3.989, "b": 14.015, "c": 3.921}, "sites": [["La", "4i", 0, 0.1326, 0], ["Ni", "4j", 0, 0.3089, 0.5], ["Al", "2c", 0.5, 0, 0.5]]}}, "values": {"formation_energy_eV_per_atom": -0.36, "energy_above_hull_meV_per_atom": 64, "cohesive_energy_eV_per_atom": 4.51, "band_gap_eV": 0.0, "states_at_fermi_level_per_eV_per_atom": 0.63, "unenhanced_sommerfeld_coefficient_mJ_per_K2_per_mol_of_atoms": 1.49, "density_g_per_cm3": 6.44, "volume_Å3_per_atom": 21.78, "magnetic_order": "none", "dimensions_of_bonding": 3, "is_polar": false, "nearest_neighbours_Å": {"Ni–Ni": 2.52, "Ni–Al": 2.72, "La–Ni": 2.93}, "neighbours": {"La": "6 Ni (4 at 2.93 and 2 at 3.12 Å), 4 Al at 3.34 Å and 7 La at 3.68 to 3.97 Å", "Ni": "2 Ni at 2.52 Å, 1 Al at 2.72 Å and 6 La (4 at 2.93 and 2 at 3.12 Å)", "Al": "2 Ni at 2.72 Å (180° apart) and 8 La at 3.34 Å"}, "shortest_distances_of_other_pairs_Å": {"Al–Al": 3.92}, "lowest_mixture_of_other_formulas": [{"formula": "LaNiAl", "space_group": "C2/m", "share_of_atoms": 0.6, "formation_energy_eV_per_atom": -0.532, "structure_is_from": "OQMD"}, {"formula": "LaNi", "space_group": "Cmcm", "share_of_atoms": 0.4, "formation_energy_eV_per_atom": -0.264, "structure_is_from": "the Materials Project"}], "energy_above_that_mixture_meV_per_atom": 64}, "notes_on_the_results": {"notes": ["Another structure of this formula, one built by analogy in space group Immm, lies 40 meV per atom below the crystal. That structure has a formation energy of −0.400 eV per atom and 20.9 Å³ per atom, and is listed with 5 atoms in its primitive cell. On its own mesh of k-points, that structure's gap is zero in r²SCAN.", "No lower state came from starting with parallel or opposed spins."]}, "run_times": {"relaxation_and_ground_state": ["The learned potential PET-OMat, first guess at the structure, which DFT may not use (5 atoms): 8 s on 4 vCPUs (Intel Xeon).", "r²SCAN single point, 11 runs: from 7 s (5 atoms, 320 k-points, light settings) to 28 s (10 atoms, 160 k-points, spin-polarised, light settings) on 4 vCPUs (Intel Xeon), summing to 2.6 min.", "r²SCAN single point (10 atoms, 192 k-points, spin-polarised, light settings): 5 s on 16 vCPUs (AMD EPYC).", "r²SCAN relaxation (5 atoms, 336 k-points, 9 steps): 30 s on 4 vCPUs (Intel Xeon).", "r²SCAN single point with band energies (5 atoms, 400 k-points, bands at 351 k-points): 19 s on 4 vCPUs (Intel Xeon).", "Together these used 16 vCPU-minutes."]}}